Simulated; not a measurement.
{"formula": "Cs4FeSe4", "space_group": "P4_2/nmc", "property": "orbital make-up of the electronic states", "method": {"name": "r²SCAN+rVV10, with Löwdin's projections of the states", "program": "our DFT code", "known_error": "In our tests on 61 crystals, our DFT code and VASP agreed within 0.05 eV on a centre and 1 point on a share nine times in ten, but another choice of orbitals often changes a share by 10 to 60% of itself, and typically moves a centre by 0.1 eV, or by 0.3 for an early metal's d and 0.7 for a metal's p."}, "notes": ["Our DFT code projects the states on free atoms' orbitals, made orthogonal by Löwdin's method, and our own script averages over energy, so counts and shares are approximate.", "A shell's centre is the mean energy of the middle 80% of its filled states, over all its element's atoms, and its marks are the means around their 10% and 90% points. Its count includes its share of the bonds, so a formally empty shell has one too.", "Energies are from the valence-band top, and states are counted down to −12 eV, or −17 for Cs 5p and Se 4p. A shell may have gaps between its marks, so its centre is a mean and needn't be a level. Weight in a distant band can pull a mark far out, and the centre too.", "The shares of the highest filled and the lowest empty state are means over any states that are degenerate with them. Those within 0.3 eV can differ, since a flatter band nearby can outweigh that state.", "The rest of the states lies in shells that aren't named, such as most elements' outer s, or in no orbital, as between the atoms. Most metals' empty p shells aren't projected on, so their neighbours' counts and shares take in part of that weight.", "The empty d shell of Cs isn't projected on, so the other atoms' shares take in part of that weight.", "These states are calculated without spin–orbit coupling, which would split Cs 5p and Se 4p.", "The remaining notes are on the crystal's structure and ground state.", "r²SCAN+rVV10 can choose the wrong magnetic order, or give one to a crystal that really has none."], "caution": "The crystal's structure or ground state is in some doubt; see the notes after the results.", "values": {"filled_shells": {"Cs 5p": {"electrons_per_atom": 6.0, "centre_eV": -8.42, "lower_mark_eV": -8.7, "upper_mark_eV": -8.2}, "Fe 3d": {"electrons_per_atom": 6.4, "centre_eV": -3.6, "lower_mark_eV": -4.4, "upper_mark_eV": -1.3}, "Se 4p": {"electrons_per_atom": 5.0, "centre_eV": -1.42, "lower_mark_eV": -3.2, "upper_mark_eV": -0.3}}, "shares_within_0.3_eV_of_the_valence_band_top_percent": {"Se 4p": 88, "Fe 3d": 6, "the rest": 6}, "shares_within_0.3_eV_of_the_conduction_band_bottom_percent": {"Se 4p": 76, "Fe 3d": 16, "the rest": 8}, "shares_of_the_highest_filled_state_percent": {"Se 4p": 86, "Fe 3d": 10, "the rest": 4}, "shares_of_the_lowest_empty_state_percent": {"Se 4p": 70, "Fe 3d": 17, "the rest": 13}, "other_spins_edge_below_the_valence_band_top_eV": 0.17, "other_spins_edge_above_the_conduction_band_bottom_eV": 1.2, "top_and_bottom_have_opposite_spins": false}, "structure": {"origin_choice": 2, "cell": {"a": 9.906, "c": 7.222}, "sites": [["Cs", "8g", 0.25, 0.0264, 0.5977], ["Fe", "2a", 0.75, 0.25, 0.75], ["Se", "8g", 0.25, 0.5456, 0.0891]], "relaxed_in": "r²SCAN+rVV10", "starting_structure": "a calculated one from the Alexandria database"}, "ground_state": {"method": "r²SCAN+rVV10", "program": "our DFT code", "energy_above_hull_meV_per_atom": 77, "magnetic_order": "ferromagnetic"}, "notes_on_the_results": {"notes": ["The highest energy at which Cs 5p holds most of the states is −8.16 eV, and the next band begins 3.70 eV above that.", "The remaining notes are on the crystal's structure and ground state.", "Calculated moments can open a gap as narrow as this crystal's in one that is really a metal, as r²SCAN's do in TaSe₂, though a real gap may also be wider."]}, "run_times": {"this_property": ["Our DFT code, r²SCAN+rVV10 single point with density of states (18 atoms, 36 k-points, 288-point k-mesh for the density of states, spin-polarised): 81 s on 16 vCPUs (Intel Xeon)."]}}